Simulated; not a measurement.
{"film": "amorphous In–Ga–Zn oxide (In:Ga:Zn = 1:2:1)", "defect": "one added H", "method": "Plane-wave PAW DFT in VASP 6.6.1, with the potentials In_d, Ga_d_GW, Zn, O and H, at 450 eV, in a periodic amorphous cell of about 72 metal atoms, made self-consistent at the one k-point (¼, ¼, ¼). Each run begins with a rough one in PBEsol, which in a charged cell gives a BRMIX warning, as it starts from neutral atoms. Every run is a single point at a structure that r²SCAN relaxed in our DFT code, in a cell that a learned potential had quenched. A defect's structure is a minimum from a search about one site. It needn't be the lowest there, nor its charge the stable one. The cell has one defect for about 100 O, and a uniform background cancels any charge. Its O are matched to the perfect film's by the least movement, which also names any vacant site, and a distance from the defect is from the nearest of that site and its H. r²SCAN and LAK are meta-GGAs, and HSE06 is a screened hybrid. A shift is a core electron's binding energy, as XPS sees it, less its element's mean in the perfect cell. An initial-state shift has no hole, and is that of the depth of r²SCAN's 1s level, for the metals too. A shift with the hole comes from the cost in total energy of taking an electron from one atom's O 1s, In 3d, Ga 2p or Zn 2p shell and out of the cell, while the valence electrons relax, without spin, and the atoms and the other core electrons are held. That cost less the 1s level's depth is set against its mean over eight O, or two atoms of that metal, drawn at random from the perfect cell, and the difference is added to the initial-state shift. A defect's cell is aligned with the perfect one on the levels of the half of the atoms that lie furthest from the defect. The atoms described are any hydroxyl's O, the nearest metal to any H on metal and, where electrons are trapped, the nearby metal or pair of metals whose spheres gain most s electrons in r²SCAN. Beside an H, those must also match the metals that hold the electrons in our DFT code. If that leaves no O or no metal, the most changed one is added, which is that within 4 Å whose 1s level the defect moves most, up or down. In, Ga and Zn count as bonded to O within 2.65, 2.35 and 2.5 Å, and to H within 2.45, 2.2 and 2.25, and H to O within 1.3.", "film's_making": "The film is modelled by 8 cubic, periodic and stoichiometric cells of 171 atoms, with no surface and no hydrogen of their own. A learned potential cooled each from a melt, at 10 K/ps from 1,900 to 700 K, at no pressure. r²SCAN relaxed the cells to zero pressure, though a cube keeps a shear stress of about 1 GPa, and aged them: it put a vacancy (neutral, and +2) or a proton at each O, or a hydride beside each metal atom, relaxed, undid that and relaxed again, and kept any form that was over 0.04 eV lower with no O–O or metal–metal bond. A wider search can still find lower ones. A sputtered or ALD film isn't made so, and its structure may differ.", "known_errors": "An initial-state shift can have the wrong sign beside a defect: in our first 450 or so defects, r²SCAN's hole added 0.4 to 1.0 eV at a hydroxyl, and took 0.3 to 1.0 eV from a metal with trapped electrons, 0.2 ± 0.1 from a hydride's metal and 0.1 ± 0.2 from an O beside a vacancy. Beside a charged defect that was alone, with no free carriers, the shifts would be roughly 0.2 eV higher for each positive charge and lower for each negative one, which can be 100% of them, and that isn't added. The few drawn atoms leave the zero of the shifts with a hole unsure by about 0.04 eV, or 8% of a shift of 0.5 eV. In five defects' cells, a cutoff of 600 eV or four k-points moved r²SCAN's shifts by at most 0.01 eV, or 2% of their mean size. Between gases, such shifts were within about 5% of those of PySCF with all electrons, though each metal had only two or three gases. No larger cell was tried, and no second code has repeated a film.", "lab_check": "Against hydroxyls' measured O 1s shifts in eight crystalline hydroxides and oxyhydroxides, r²SCAN's were 14% (0.16 eV) off on average, mostly too small, which passes our bar of 25%. LAK's and HSE06's were 12% off. In amorphous InGaZnO₄, ZnGa₂O₄ and ZnAl₂O₄, seven separations of O 1s from a metal's line, less the same in that metal's own oxide, were 92% (0.23 eV) off in r²SCAN, which misses that bar, though the sources themselves scatter by 0.1 to 0.3 eV. The shifts of metal–metal bonds in GaSe and InSe had the right sign and were 33% too small, but are too few for a test. No shift at a vacancy or a hydride was checked.", "series": "XPS shifts: added H atoms in amorphous In–Ga–Zn oxide (In:Ga:Zn = 1:2:1)", "cell": {"name": "cell 6, site 110", "atoms_with_no_defect": "In18 Ga36 Zn18 O99", "side_Å": 13.02, "film's_density_g/cm³": 5.66}, "charge": "+1", "hydrogen_is": "a hydroxyl", "atoms_within_4_Å_of_the_defect_or_described_below,_by_their_numbers_in_this_cell,_xyz_in_Å": "H 171: 0.00 0.00 0.00; O 132: 0.86 0.42 -0.14; O 110: -1.57 -0.34 1.27; Ga 47: 1.12 1.29 -1.77; Zn 61: -2.24 1.13 0.04; Zn 56: 2.31 -0.27 1.09; In 5: -0.51 0.79 2.67; O 79: -1.97 0.90 -1.83; O 93: 1.17 -1.61 2.04; O 81: -1.28 2.38 1.29; Ga 30: 0.60 -2.84 0.75; O 113: 1.65 -2.44 -0.72; O 92: 0.84 -0.14 -2.95; Ga 40: 0.91 -1.87 -2.29; O 148: 1.62 1.17 2.57; O 112: -1.26 -2.99 0.33; O 105: 0.10 2.79 -1.73; O 142: -0.91 -2.14 -2.37; Ga 41: -2.50 -1.93 1.25; Zn 59: -2.12 -0.72 -2.89; O 152: 3.80 -0.57 -0.05; O 77: 1.69 3.48 0.47; O 107: 2.89 1.70 -1.99; In 7: -0.43 3.94 0.10", "atoms": [{"line": "O 1s of atom 132", "is": "a hydroxyl's O", "neighbours_(and_how_many_O_each_metal_has)": "Ga at 1.87 Å (4 O), Zn at 2.02 Å (4 O); H at 0.970 Å", "from_the_defect_Å": 0.97, "in_the_perfect_film": "Ga at 1.83 Å (4 O), Zn at 1.90 Å (4 O), In at 2.13 Å (5 O)", "moved_from_there_Å": 0.17, "initial-state_shift_in_r²SCAN_eV": 0.72, "of_which_the_change_from_the_perfect_film_eV": 1.04, "shift_with_the_hole_eV": {"r²SCAN": 1.55, "LAK": 1.7, "HSE06": 1.57}}, {"line": "In 3d of atom 5", "is": "the most changed metal within 4 Å", "neighbours": "O at 2.08, 2.16, 2.21, 2.25 and 2.33 Å; nearest metal Zn at 2.99 Å", "from_the_defect_Å": 2.83, "in_the_perfect_film": "O at 2.06, 2.07, 2.13, 2.22 and 2.39 Å; nearest metal Zn at 2.96 Å", "moved_from_there_Å": 0.86, "initial-state_shift_in_r²SCAN_eV": 1.11, "of_which_the_change_from_the_perfect_film_eV": 0.53, "shift_with_the_hole_eV": {"r²SCAN": 0.99, "LAK": 1.05, "HSE06": 1.04}}], "other_atoms_within_4_Å": {"columns": "the atom (and its neighbours), its distance from the defect in Å, its initial-state shift in r²SCAN, and the change in that from the perfect film, in eV", "rows": ["O 110 (InGaZn) 2.05 0.32 0.20", "Ga 47 (4 O) 2.46 0.05 0.19", "Zn 61 (4 O) 2.51 0.14 0.07", "Zn 56 (4 O) 2.57 0.46 0.12", "O 79 (GaZn2) 2.84 -0.32 0.05", "O 93 (Ga2Zn, was InGa2Zn) 2.84 0.41 -0.39", "O 81 (In2Zn2) 3.00 0.41 0.05", "Ga 30 (4 O) 3.00 0.33 -0.28", "O 113 (InGa2, was Ga2Zn) 3.03 0.17 -0.31", "O 92 (InGa2) 3.07 0.64 0.03", "Ga 40 (4 O) 3.09 0.29 -0.07", "O 148 (In2GaZn, was In2Ga) 3.25 1.09 0.60", "O 112 (Ga3) 3.26 0.88 -0.20", "O 105 (InGa2) 3.29 -0.11 0.03", "O 142 (Ga2Zn) 3.32 0.05 -0.09", "Ga 41 (4 O) 3.40 0.32 0.11", "Zn 59 (4 O) 3.66 -0.46 0.00", "O 152 (InGaZn) 3.85 -0.26 -0.15", "O 77 (In2Ga) 3.90 0.00 0.03", "O 107 (InGa2) 3.90 -0.21 -0.01", "In 7 (6 O) 3.96 0.11 0.03"]}, "initial-state_shifts_in_r²SCAN_of_the_cell's_98_O_other_than_a_hydroxyl's": {"mean_change_from_the_perfect_film_of_the_13_within_4_Å_eV": -0.01, "greatest_eV": {"here": 1.09, "at_the_same_sites_in_the_perfect_film": 1.08}, "number_over_+0.8_eV": {"here": 3, "at_the_same_sites_in_the_perfect_film": 3}}, "rough_addition_to_the_shifts_beside_the_defect_if_it_were_alone,_with_no_background_or_free_carriers,_as_a_point_charge_in_the_film's_calculated_static_permittivity_eV": 0.21, "mean_seconds_for_one_hole_on_16_vCPUs,_with_the_last_two_starting_from_r²SCAN's_orbitals": {"the start in PBEsol": 324, "r²SCAN": 542, "LAK": 593, "HSE06": 3310}, "run_times": ["r²SCAN ground state, with core levels and field gradients, in VASP, 2 runs (171 to 172 atoms): 586 to 1,251 s each on 16 vCPUs (AMD EPYC).", "single points with a core hole in r²SCAN, then LAK, then HSE06, in VASP, 2 runs (172 atoms): 4,671 to 4,870 s each on 16 vCPUs (AMD EPYC).", "LAK ground state, with core levels and field gradients, in VASP (172 atoms): 1,045 s on 16 vCPUs (AMD EPYC).", "HSE06 ground state, with core levels and field gradients, in VASP (172 atoms): 4,530 s on 16 vCPUs (AMD EPYC)."]}